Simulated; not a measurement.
{"formula": "CaHBr", "space_group": "P4/nmm", "property": "spin–orbit splittings at the band edges", "method": {"name": "r²SCAN with spin–orbit coupling", "program": "dft", "known_error": "In our tests on 11 semiconductors with no atom heavier than tellurium, r²SCAN's split-off energies were typically 5% under the measured ones (in Carrier and Wei, arXiv:cond-mat/0403409), while its gaps are usually too narrow, and its spin splittings have had only one test against measurement (Sakano et al., arXiv:1205.3005)."}, "notes": ["The bands, and so the gap, were made self-consistent with spin–orbit coupling, with no atom moved.", "The crystal has an inversion, which with time reversal keeps every level twofold, so no band's spins are split.", "The remaining notes are on the crystal's structure and ground state.", "The gap in r²SCAN+rVV10 is typically 20 to 30% too narrow, by our tests."], "structure": {"origin_choice": 2, "cell": {"a": 3.834, "c": 7.869}, "sites": [["Ca", "2c", 0.25, 0.25, 0.1637], ["H", "2a", 0.75, 0.25, 0], ["Br", "2c", 0.25, 0.25, 0.67]], "relaxed_in": "r²SCAN+rVV10", "starting_structure": "a measured one from the Crystallography Open Database"}, "values": {"r²SCAN_gap_without_the_coupling_eV": 4.45, "r²SCAN_gap_with_the_coupling_eV": 4.41, "valence_top_at": "Z", "conduction_bottom_at": "Z", "valence_spin_splitting_meV": 0, "valence_spin_splitting_coefficient_α_eV_Å": 0, "conduction_spin_splitting_meV": 0, "conduction_spin_splitting_coefficient_α_eV_Å": 0}, "ground_state": {"method": "r²SCAN+rVV10", "program": "dft", "energy_above_hull_meV_per_atom": 0, "magnetic_order": "none"}, "notes_on_the_results": {"notes": ["Without the coupling, neither edge is a threefold level that lies clear of the other bands, so no split-off energy is given."]}, "run_times": {"this_property": ["r²SCAN single point, 2 runs (6 atoms): 2 s (72 k-points) and 3 s (384 k-points) on 4 vCPUs (AMD EPYC).", "r²SCAN single point with band energies, 2 runs (6 atoms, 72 k-points): 3 s (bands at 71 k-points) and 4 s (bands at 17 k-points) on 4 vCPUs.", "r²SCAN+SOC single point with band energies (6 atoms, 72 k-points, with a search for the band edges): 10 s on 16 vCPUs (AMD EPYC).", "Together these used 3.5 vCPU-minutes."]}}